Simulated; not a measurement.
{"formula": "CuAlSe2", "space_group": "I-42d", "property": "orbital make-up of the electronic states", "method": {"name": "r²SCAN, with Löwdin's projections of the states", "program": "our DFT code", "known_error": "In our tests on 61 crystals, our DFT code and VASP agreed within 0.05 eV on a centre and 1 point on a share nine times in ten, but another choice of orbitals often changes a share by 10 to 60% of itself, and typically moves a centre by 0.1 eV, or by 0.3 for an early metal's d and 0.7 for a metal's p."}, "notes": ["Our DFT code projects the states on free atoms' orbitals, made orthogonal by Löwdin's method, and our own script averages over energy, so counts and shares are approximate.", "A shell's centre is the mean energy of the middle 80% of its filled states, over all its element's atoms, and its marks are the means around their 10% and 90% points. Its count includes its share of the bonds, so a formally empty shell has one too.", "Energies are from the valence-band top, and states are counted down to −12 eV, or −17 for Al 3p and Se 4p. A shell may have gaps between its marks, so its centre is a mean and needn't be a level. Weight in a distant band can pull a mark far out, and the centre too.", "The shares of the highest filled and the lowest empty state are means over any states that are degenerate with them. Those within 0.3 eV can differ, since a flatter band nearby can outweigh that state.", "These states are calculated without spin–orbit coupling, which would split Se 4p.", "The remaining notes are on the crystal's structure and ground state.", "r²SCAN puts Cu's and Ag's filled d levels too high, so such a compound's gap is typically 0.6 to 1.1 eV too narrow, and can close."], "caution": "Some of these results are doubtful; see the notes after them.", "values": {"filled_shells": {"Cu 3d": {"electrons_per_atom": 9.8, "centre_eV": -1.58, "lower_mark_eV": -3.4, "upper_mark_eV": -0.6}, "Al 3p": {"electrons_per_atom": 1.6, "centre_eV": null, "lower_mark_eV": null, "upper_mark_eV": -2.1}, "Se 4p": {"electrons_per_atom": 4.7, "centre_eV": -3.86, "lower_mark_eV": -6.1, "upper_mark_eV": -1.2}}, "shares_within_0.3_eV_of_the_valence_band_top_percent": {"Cu 3d": 52, "Se 4p": 42, "Al 3p": 2, "the rest": 4}, "shares_within_0.3_eV_of_the_conduction_band_bottom_percent": {"Se 4p": 10, "Cu 3d": 1, "the rest": 89}, "shares_of_the_highest_filled_state_percent": {"Cu 3d": 49, "Se 4p": 48, "the rest": 3}, "shares_of_the_lowest_empty_state_percent": {"Se 4p": 4, "the rest": 96}}, "structure": {"cell": {"a": 5.595, "c": 11.046}, "sites": [["Cu", "4a", 0, 0, 0], ["Al", "4b", 0, 0, 0.5], ["Se", "8d", 0.2526, 0.25, 0.125]], "relaxed_in": "r²SCAN", "starting_structure": "a measured one from the Crystallography Open Database"}, "ground_state": {"method": "r²SCAN", "program": "our DFT code", "energy_above_hull_meV_per_atom": 0, "magnetic_order": "none"}, "notes_on_the_results": {"notes": ["Part of Al 3p lies far down, among the s bands, which pull its lower mark down to −14.0 eV, and can pull its centre too, which comes out at −6.77 eV, so neither is given as a value.", "The rest of the states lies in shells that aren't named, such as most elements' outer s, or in no orbital, as between the atoms. At the conduction-band bottom it is so large that the named shells are a poor description. Most metals' empty p shells aren't projected on, so their neighbours' counts and shares take in part of that weight."]}, "run_times": {"this_property": ["Our DFT code, r²SCAN single point with density of states (8 atoms, 5×5×5 k-mesh, 11×11×11 k-mesh for the density of states): 20 s on 16 vCPUs (Intel Xeon)."]}}